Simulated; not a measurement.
{"formula": "CaRh3Si2", "space_group": "P6/mmm", "property": "plasma frequency and Fermi velocity", "method": {"name": "r²SCAN", "program": "The DFT code and BoltzTraP2 26.3.1", "known_error": "In our tests on 28 metals, its plasma frequencies missed the measured ones by 13% in the median and were mostly too high, most of all in the magnets Fe and FeSn, at 1.7 and 2.6 times the measured."}, "notes": ["BoltzTraP2 interpolated the bands from 1064 irreducible k-points. The sums over the Fermi surface are at 300 K, without spin–orbit coupling. The plasma frequency is Drude's, unscreened. All electrons are taken to have one mean free path λ, which isn't calculated. Correlations that make electrons heavier are left out."], "values": {"plasma_frequency_eV": 5.52, "rms_fermi_velocity_1e5_m_per_s": 7.68, "resistivity_times_mean_free_path_1e-16_ohm_m2": 13.2, "lowest_plasma_frequency_eV": 3.2, "highest_plasma_frequency_eV": 8.42, "resistivity_times_mean_free_path_along_best_axis_1e-16_ohm_m2": 6.05, "resistivity_times_mean_free_path_along_worst_axis_1e-16_ohm_m2": 32.0}, "structure": {"cell": {"a": 5.599, "c": 3.555}, "sites": [["Ca", "1a", 0, 0, 0], ["Rh", "3g", 0.5, 0, 0.5], ["Si", "2c", "1/3", "2/3", 0]], "relaxed_in": "r²SCAN", "starting_structure": "a calculated one from the Open Quantum Materials Database"}, "ground_state": {"method": "r²SCAN", "program": "dft", "energy_above_hull_meV_per_atom": 36, "magnetic_order": "none"}, "notes_on_the_results": {"notes": ["The plasma frequency is 3.20 eV in the ab plane and 8.42 along c, with a root mean square of 5.52. On their own k-mesh, these sums have 0.32 states per eV and atom at the Fermi level.", "The resistivity times λ is 32.0 × 10⁻¹⁶ Ω m² in the ab plane and 6.05 along c, with a harmonic mean of 13.2.", "The remaining notes are on the crystal's structure and ground state.", "The crystal lies 36 meV per atom above another structure of this formula, one from our own calculations in space group Imma."]}, "run_times": {"this_property": ["r²SCAN single point with band energies, 5 runs (6 atoms, 539 k-points): from 10 s (bands at 84 k-points) to 17 s (bands at 320 k-points) on 4 vCPUs (AMD EPYC), summing to 67 s.", "r²SCAN single point with band energies, 2 runs (6 atoms, 539 k-points): 8 s (bands at 462 k-points) and 9 s (bands at 1,064 k-points) on 16 vCPUs (AMD EPYC).", "BoltzTraP2, band interpolation and Boltzmann transport, 4 runs (6 atoms, 5 bands): from 8 s (84 irreducible k-points) to 21 s (1,064 irreducible k-points) on 4 vCPUs (AMD EPYC), summing to 47 s.", "Together these used 12 vCPU-minutes."]}}